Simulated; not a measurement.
{"formula": "YMg2GeN", "space_group": "P4/mmm", "property": "electric field gradients and quadrupole couplings", "method": {"name": "r²SCAN", "program": "dft", "known_error": "In our tests on 74 crystals, 83 quadrupole couplings of various elements lay typically 10% from the measured ones, and within 25% four times in five, though small ones can be far off."}, "notes": ["The gradients are for atoms at rest. Vzz is the tensor's principal value of largest size. A coupling is the size of eQVzz/h, for the isotope's tabulated quadrupole moment Q (Stone, IAEA, INDC(NDS)-0833, 2021)."], "caution": "Some of these results are doubtful; see the notes after them.", "structure": {"cell": {"a": 4.258, "c": 4.722}, "sites": [["Y", "1a", 0, 0, 0], ["Mg", "2e", 0, 0.5, 0.5], ["Ge", "1c", 0.5, 0.5, 0], ["N", "1b", 0, 0, 0.5]], "relaxed_in": "r²SCAN", "starting_structure": "a calculated one from the Alexandria database"}, "values": {"sites": {"Y": {"Vzz_1e21_V_per_m2": -14.7, "asymmetry": 0.0}, "Mg": {"Vzz_1e21_V_per_m2": -3.94, "asymmetry": 0.24, "isotope": "25Mg", "quadrupole_coupling_size_MHz": 19.0, "highest_NQR_line_MHz": 5.62}, "Ge": {"Vzz_1e21_V_per_m2": 7.18, "asymmetry": 0.0, "isotope": "73Ge", "quadrupole_coupling_size_MHz": 34.0, "highest_NQR_line_MHz": 5.67}, "N": {"Vzz_1e21_V_per_m2": -3.57, "asymmetry": 0.0, "Vzz_axis": "along c (towards a neighbouring Y)", "isotope": "14N", "quadrupole_coupling_size_MHz": 1.76, "highest_NQR_line_MHz": 1.32}}}, "ground_state": {"method": "r²SCAN", "program": "dft", "energy_above_hull_meV_per_atom": 76, "magnetic_order": "none"}, "notes_on_the_results": {"notes": ["By Löwdin's projections, N's p orbital along the axis of Vzz holds 1.63 electrons, and the two across it 1.57 each on average. These counts move charge from anions to cations, so they compare only between sites with like neighbours, and to about 0.03 electron. In our tests an imbalance of under 0.2 electron followed the gradient poorly.", "At Y, Mg and Ge, a coarser mesh of k-points may change the gradient by up to a quarter, or by 0.04 × 10²¹ V/m² where it is small.", "The remaining notes are on the crystal's structure and ground state.", "The ground state's bands, in r²SCAN, touch or overlap only slightly, and that functional can close a real gap."]}, "run_times": {"this_property": ["r²SCAN single point with electric field gradients, 2 runs (5 atoms): 12 s (2,178 k-points) and 21 s (4,608 k-points) on 4 vCPUs (AMD EPYC).", "r²SCAN single point (5 atoms, 1,008 k-points): 10 s on 4 vCPUs (AMD EPYC).", "Together these used 2.9 vCPU-minutes."]}}